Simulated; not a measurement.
{"formula": "Au4Al", "space_group": "Cmmm", "property": "Bader charges", "method": {"name": "r²SCAN, with Bader's analysis of the density", "program": "our DFT code", "known_error": "In our tests on over 100 crystals, our DFT code's and VASP's mean charges of an element differed by 0.01 e in the median, and by about 0.3 e at most, in perchlorates, where our DFT code's match a calculation with all the electrons."}, "notes": ["A Bader charge is not an oxidation state: in a salt it's usually smaller, and in an alloy it also counts how the atoms share the space.", "Our own script averages the atoms' charges, and gives any maximum of the density on a bond between two like atoms of a non-metal or metalloid to those atoms.", "Electrons between the atoms, as in an electride, count as an atom's unless the density has a maximum there.", "The values leave out spin–orbit coupling."], "caution": "The crystal's structure or ground state is in some doubt; see the notes after the results.", "values": {"mean_charges_e": {"Au": -0.53, "Al": 2.12}, "mean_basin_volumes_Å3": {"Au": 21.3, "Al": 5.2}}, "structure": {"cell": {"a": 4.286, "b": 9.856, "c": 4.282}, "sites": [["Au", "4i", 0, 0.3524, 0], ["Au", "4j", 0, 0.1465, 0.5], ["Al", "2a", 0, 0, 0]], "relaxed_in": "r²SCAN", "starting_structure": "a calculated one from the Alexandria database"}, "ground_state": {"method": "r²SCAN", "program": "our DFT code", "energy_above_hull_meV_per_atom": 22, "magnetic_order": "none"}, "notes_on_the_results": {"notes": ["The remaining notes are on the crystal's structure and ground state.", "The crystal lies 22 meV per atom above another structure of this formula, a measured one (COD 1523317) in space group P2_13."]}, "run_times": {"this_property": ["Our DFT code, r²SCAN single point with Bader charges (5 atoms, 972 k-points): 25 s on 4 vCPUs (Intel Xeon)."]}}